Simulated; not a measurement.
{"series": "GaN with n Be on cation sites and n Ti on cation sites, in a cell of 48 formula units, stress-free", "what_changes": "the number n", "about": "These values are gathered from the members' own records, and the series may have further members that aren't given here. A pair of members is compared in the methods that have both. The methods disagree on it if two put it in opposite orders, each by more than any stated margin, and it's otherwise too close to tell if one is within that margin. Signs are counted likewise. A percentage is null where the mean size is within the margin. Agreement between methods doesn't show that they're right.", "quantities": [{"quantity": "the rock salt phase's energy over the wurtzite phase's, in meV per formula unit", "methods_and_checks": ["DFT, from structures that the learned potential PET-MAD proposed. Each semilocal functional has its own relaxations, and any other method is a single point on those of r²SCAN+rVV10. Rock salt's cations are always quasi-random. The nearest checks against measurements follow, for r²SCAN+rVV10. The dopant's share past which rock salt is lower than wurtzite, against where it first appears in films: 33% off on 4 values (mark 25%). This missed our marks. It's 49% against 35 to 40% in AlScN, 37% against 58% in ZnMgO, and 19% against 30% in AlCrN."], "members": [{"member": "n = 0 (Ga48N48)", "r²SCAN+rVV10": 891.3, "r²SCAN": 947.1, "PBEsol": 860.5, "LDA": 880.6, "HSE06": 955.1, "RPA@r²SCAN": 882.7}, {"member": "n = 2 (Ga44Be2Ti2N48)", "r²SCAN+rVV10": 823.5, "r²SCAN": 875.2, "PBEsol": 790.6, "LDA": 806.7, "HSE06": 882.5}, {"member": "n = 4 (Ga40Be4Ti4N48)", "r²SCAN+rVV10": 742.1, "r²SCAN": 790.3, "PBEsol": 709.2, "LDA": 720.8, "HSE06": 795.4}, {"member": "n = 6 (Ga36Be6Ti6N48)", "r²SCAN+rVV10": 672.6, "r²SCAN": 716.4, "PBEsol": 637.9, "LDA": 646.1, "HSE06": 720.5}, {"member": "n = 8 (Ga32Be8Ti8N48)", "r²SCAN+rVV10": 614.8, "r²SCAN": 654.6, "PBEsol": 581.0, "LDA": 585.8, "HSE06": 656.6}], "agreement": {"margin": 2.0, "all methods": {"on_each_member's_sign": {"agree": 5, "disagree": 0}, "on_each_pair's_order": {"agree": 10, "disagree": 0}}, "r²SCAN against r²SCAN+rVV10": {"on_each_member's_sign": {"agree": 5, "disagree": 0}, "on_each_pair's_order": {"agree": 10, "disagree": 0}, "mean_difference": 47.9, "mean_absolute_difference_as_percent_of_the_mean_size": 6.4, "mean_absolute_difference_in_changes_between_members_as_percent_of_their_mean_size": 5.7}, "PBEsol against r²SCAN+rVV10": {"on_each_member's_sign": {"agree": 5, "disagree": 0}, "on_each_pair's_order": {"agree": 10, "disagree": 0}, "mean_difference": -33.0, "mean_absolute_difference_as_percent_of_the_mean_size": 4.4, "mean_absolute_difference_in_changes_between_members_as_percent_of_their_mean_size": 1.2}, "LDA against r²SCAN+rVV10": {"on_each_member's_sign": {"agree": 5, "disagree": 0}, "on_each_pair's_order": {"agree": 10, "disagree": 0}, "mean_difference": -20.9, "mean_absolute_difference_as_percent_of_the_mean_size": 2.8, "mean_absolute_difference_in_changes_between_members_as_percent_of_their_mean_size": 6.6}, "HSE06 against r²SCAN+rVV10": {"on_each_member's_sign": {"agree": 5, "disagree": 0}, "on_each_pair's_order": {"agree": 10, "disagree": 0}, "mean_difference": 53.2, "mean_absolute_difference_as_percent_of_the_mean_size": 7.1, "mean_absolute_difference_in_changes_between_members_as_percent_of_their_mean_size": 7.8}}}, {"quantity": "the wurtzite phase's gap, in eV", "methods_and_checks": ["DFT, from structures that the learned potential PET-MAD proposed. Each semilocal functional has its own relaxations, and any other method is a single point on those of r²SCAN+rVV10. The gap counts a defect's level. The nearest checks against measurements follow. The HSE06 gap, against AlScN, AlBN, AlYN and ZnMgO films: 12% off on 13 values (mark 10%); the changes are 39% off; 7 of 8 go the right way. This missed our marks."], "members": [{"member": "n = 0 (Ga48N48)", "r²SCAN+rVV10": 2.37, "r²SCAN": 2.36, "PBEsol": 1.89, "LDA": 2.13, "HSE06": 3.26, "G₀W₀@r²SCAN": 3.6}, {"member": "n = 2 (Ga44Be2Ti2N48)", "r²SCAN+rVV10": 2.54, "r²SCAN": 2.54, "PBEsol": 2.06, "LDA": 2.29, "HSE06": 3.41}, {"member": "n = 4 (Ga40Be4Ti4N48)", "r²SCAN+rVV10": 2.07, "r²SCAN": 2.08, "PBEsol": 1.78, "LDA": 1.73, "HSE06": 2.93}, {"member": "n = 6 (Ga36Be6Ti6N48)", "r²SCAN+rVV10": 1.87, "r²SCAN": 1.88, "PBEsol": 1.59, "LDA": 1.54, "HSE06": 2.71}, {"member": "n = 8 (Ga32Be8Ti8N48)", "r²SCAN+rVV10": 1.97, "r²SCAN": 1.99, "PBEsol": 1.68, "LDA": 1.64, "HSE06": 2.82}], "agreement": {"margin": 0.03, "all methods": {"on_each_member's_sign": {"agree": 5, "disagree": 0}, "on_each_pair's_order": {"agree": 10, "disagree": 0}}, "r²SCAN against r²SCAN+rVV10": {"on_each_member's_sign": {"agree": 5, "disagree": 0}, "on_each_pair's_order": {"agree": 10, "disagree": 0}, "mean_difference": 0.006, "mean_absolute_difference_as_percent_of_the_mean_size": 0.5, "mean_absolute_difference_in_changes_between_members_as_percent_of_their_mean_size": 4.0}, "PBEsol against r²SCAN+rVV10": {"on_each_member's_sign": {"agree": 5, "disagree": 0}, "on_each_pair's_order": {"agree": 10, "disagree": 0}, "mean_difference": -0.364, "mean_absolute_difference_as_percent_of_the_mean_size": 16.8, "mean_absolute_difference_in_changes_between_members_as_percent_of_their_mean_size": 33.9}, "LDA against r²SCAN+rVV10": {"on_each_member's_sign": {"agree": 5, "disagree": 0}, "on_each_pair's_order": {"agree": 10, "disagree": 0}, "mean_difference": -0.298, "mean_absolute_difference_as_percent_of_the_mean_size": 13.8, "mean_absolute_difference_in_changes_between_members_as_percent_of_their_mean_size": 16.1}, "HSE06 against r²SCAN+rVV10": {"on_each_member's_sign": {"agree": 5, "disagree": 0}, "on_each_pair's_order": {"agree": 10, "disagree": 0}, "mean_difference": 0.862, "mean_absolute_difference_as_percent_of_the_mean_size": 39.8, "mean_absolute_difference_in_changes_between_members_as_percent_of_their_mean_size": 6.9}}}, {"quantity": "the barrier to uniform reversal by the layered hexagonal structure, in meV per formula unit", "methods_and_checks": ["DFT, from structures that the learned potential PET-MAD proposed. Each semilocal functional has its own relaxations, and any other method is a single point on those of r²SCAN+rVV10. A barrier is its top over the starting state, so it leaves out the larger climb from any lower structure on the way. Barriers have no measured values. The nearest checks against measurements follow, for r²SCAN+rVV10. The steepest slope of a uniform reversal's energy against its polarisation, in stress-free cells, against alloy films' coercive fields: 4.0 times as large on 9 values (mark 50%). This missed our marks. In clamped AlScN it's 6 times. Films switch by nuclei and moving walls. That slope's relative changes, against those of coercive fields: the changes are 39% off; 12 of 14 go the right way. This met our marks."], "members": [{"member": "n = 0 (Ga48N48)", "r²SCAN+rVV10": 490.2, "r²SCAN": 495.4, "PBEsol": 468.1, "LDA": 487.0, "HSE06": 489.7, "RPA@r²SCAN": 488.3}, {"member": "n = 2 (Ga44Be2Ti2N48)", "r²SCAN+rVV10": 435.5, "r²SCAN": 440.3, "PBEsol": 413.7, "LDA": 429.6, "HSE06": 435.8}, {"member": "n = 4 (Ga40Be4Ti4N48)", "r²SCAN+rVV10": 373.2, "r²SCAN": 378.1, "PBEsol": 353.3, "LDA": 366.2, "HSE06": 373.7}, {"member": "n = 6 (Ga36Be6Ti6N48)", "r²SCAN+rVV10": 338.3, "r²SCAN": 343.0, "PBEsol": 317.5, "LDA": 328.1, "HSE06": 339.3}, {"member": "n = 8 (Ga32Be8Ti8N48)", "r²SCAN+rVV10": 311.1, "r²SCAN": 316.0, "PBEsol": 290.8, "LDA": 298.9, "HSE06": 313.4}], "agreement": {"margin": 2.0, "all methods": {"on_each_member's_sign": {"agree": 5, "disagree": 0}, "on_each_pair's_order": {"agree": 10, "disagree": 0}}, "r²SCAN against r²SCAN+rVV10": {"on_each_member's_sign": {"agree": 5, "disagree": 0}, "on_each_pair's_order": {"agree": 10, "disagree": 0}, "mean_difference": 4.9, "mean_absolute_difference_as_percent_of_the_mean_size": 1.3, "mean_absolute_difference_in_changes_between_members_as_percent_of_their_mean_size": 0.2}, "PBEsol against r²SCAN+rVV10": {"on_each_member's_sign": {"agree": 5, "disagree": 0}, "on_each_pair's_order": {"agree": 10, "disagree": 0}, "mean_difference": -21.0, "mean_absolute_difference_as_percent_of_the_mean_size": 5.4, "mean_absolute_difference_in_changes_between_members_as_percent_of_their_mean_size": 1.3}, "LDA against r²SCAN+rVV10": {"on_each_member's_sign": {"agree": 5, "disagree": 0}, "on_each_pair's_order": {"agree": 10, "disagree": 0}, "mean_difference": -7.7, "mean_absolute_difference_as_percent_of_the_mean_size": 2.0, "mean_absolute_difference_in_changes_between_members_as_percent_of_their_mean_size": 4.9}, "HSE06 against r²SCAN+rVV10": {"on_each_member's_sign": {"agree": 5, "disagree": 0}, "on_each_pair's_order": {"agree": 10, "disagree": 0}, "mean_difference": 0.72, "mean_absolute_difference_as_percent_of_the_mean_size": 0.2, "mean_absolute_difference_in_changes_between_members_as_percent_of_their_mean_size": 1.4}}}, {"quantity": "the barrier on the lowest free path found, in meV per formula unit", "methods_and_checks": ["DFT, from structures that the learned potential PET-MAD proposed. Each semilocal functional has its own relaxations, and any other method is a single point on those of r²SCAN+rVV10. A barrier is its top over the starting state, so it leaves out the larger climb from any lower structure on the way. On a free path the rows of atoms needn't reverse in step, so its barrier depends on the cell's size. The main method is r²SCAN+rVV10. The other methods have only the saddle that is highest in the main one. Barriers have no measured values. The nearest checks against measurements follow, for r²SCAN+rVV10. The steepest slope of a uniform reversal's energy against its polarisation, in stress-free cells, against alloy films' coercive fields: 4.0 times as large on 9 values (mark 50%). This missed our marks. In clamped AlScN it's 6 times. Films switch by nuclei and moving walls. That slope's relative changes, against those of coercive fields: the changes are 39% off; 12 of 14 go the right way. This met our marks."]}, {"quantity": "the polarisation that reverses by the layered hexagonal structure, in μC/cm²", "methods_and_checks": ["DFT, from structures that the learned potential PET-MAD proposed. Each semilocal functional has its own relaxations, and any other method is a single point on those of r²SCAN+rVV10. The nearest checks against measurements follow, for r²SCAN+rVV10. The polarisation, against the remanent one of AlScN, AlBN, AlYN, AlGdN, GaScN and ZnMgO films: 7% off on 15 values (mark 10%); the changes are 37% off; 6 of 6 go the right way. This met our marks."], "members": [{"member": "n = 0 (Ga48N48)", "r²SCAN+rVV10": 134.2, "r²SCAN": 133.5, "PBEsol": 133.7, "LDA": 136.6}, {"member": "n = 2 (Ga44Be2Ti2N48)", "r²SCAN+rVV10": 134.5, "r²SCAN": 133.8, "PBEsol": 134.2, "LDA": 136.9}, {"member": "n = 4 (Ga40Be4Ti4N48)", "r²SCAN+rVV10": 134.3, "r²SCAN": 133.7, "PBEsol": 134.1, "LDA": 136.8}, {"member": "n = 6 (Ga36Be6Ti6N48)", "r²SCAN+rVV10": 134.0, "r²SCAN": 133.6, "PBEsol": 133.9, "LDA": 136.4}, {"member": "n = 8 (Ga32Be8Ti8N48)", "r²SCAN+rVV10": 134.1, "r²SCAN": 133.6, "PBEsol": 133.9, "LDA": 136.3}], "agreement": {"margin": 0.3, "all methods": {"on_each_member's_sign": {"agree": 5, "disagree": 0}, "on_each_pair's_order": {"agree": 0, "disagree": 0, "too_close_to_tell": 10}}, "r²SCAN against r²SCAN+rVV10": {"on_each_member's_sign": {"agree": 5, "disagree": 0}, "on_each_pair's_order": {"agree": 0, "disagree": 0, "too_close_to_tell": 10}, "mean_difference": -0.58, "mean_absolute_difference_as_percent_of_the_mean_size": 0.4, "mean_absolute_difference_in_changes_between_members_as_percent_of_their_mean_size": null}, "PBEsol against r²SCAN+rVV10": {"on_each_member's_sign": {"agree": 5, "disagree": 0}, "on_each_pair's_order": {"agree": 0, "disagree": 0, "too_close_to_tell": 10}, "mean_difference": -0.26, "mean_absolute_difference_as_percent_of_the_mean_size": 0.2, "mean_absolute_difference_in_changes_between_members_as_percent_of_their_mean_size": null}, "LDA against r²SCAN+rVV10": {"on_each_member's_sign": {"agree": 5, "disagree": 0}, "on_each_pair's_order": {"agree": 2, "disagree": 0, "too_close_to_tell": 8}, "mean_difference": 2.38, "mean_absolute_difference_as_percent_of_the_mean_size": 1.8, "mean_absolute_difference_in_changes_between_members_as_percent_of_their_mean_size": null}}}]}